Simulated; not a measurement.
{"fragment": "AlF3", "formula": "AlF3", "face": "CoAl(110)", "about": "Part of a network of reactions for the thermal atomic layer deposition of CoAl on itself. The slab was cut from the crystal at rev-vdW-DF2's lattice (a = 2.839 Å), and is 6.2 Å thick, with its lowest 50% of atoms held and Al and Co outermost. It's the face that NiAl and RhAl have lowest in rev-vdW-DF2, and its surface energy is 5% above that of CoAl's own lowest, (210), at the middle of the film's range of chemical potentials. In rev-vdW-DF2's tests of this slab with Cl, CO and an adatom, a finer k-mesh than the energies' moved an energy of adsorption by up to 0.02 eV (0.8%), a wider cell (where the site was the same) by 0.006 eV (0.3%), and more held layers by 0.04 eV (1.9%), where the percentages are of those energies' mean size. The clean slab has no moment in rev-vdW-DF2, but r²SCAN+rVV10 has a magnetic state that is 41 meV an atom lower, which isn't used.", "method": "Plane-wave PAW DFT. rev-vdW-DF2 made the structures and vibrations, from starts that learned potentials proposed, and r²SCAN+rVV10, optB88-vdW and RPBE are single points on those structures. optB88-vdW is close kin to rev-vdW-DF2, so their agreement shows little, and RPBE has no dispersion, so it binds large fragments too weakly. A star marks what is adsorbed. Each fragment is alone in its cell on a clean face, where a film that grows is crowded and rough. Energies are electronic, with no zero-point energy unless they say so. The slab is Al32Co32, with its lowest 32 atoms held, in a cell of 0.91 nm² by 22.5 Å, with a dipole correction. Its k-mesh is 2×2 shifted for structures and 3×3 shifted for energies, which are extrapolated from a Gaussian smearing of 0.2 eV. Each energy had a search for lower electronic states. rev-vdW-DF2's also tested for a magnet, and the other methods have spin only where it found one. Free molecules and solids were relaxed in rev-vdW-DF2 too, in cells and meshes of their own, and each method has one cutoff for them and the slab. Atoms count as bonded within 1.22 times the sum of their covalent radii plus 0.1 Å, and hollows of different stacking aren't told apart. Wavenumbers are with the slab held still, so by the reduced mass the stretch of a bond to one of its atoms is too low, by up to about half where that atom is much the lighter.", "search": "The learned potential PET-MAD relaxed 112 starts, which were made by docking it at random sites. It then tried 64 changes to the lowest. Another learned potential relaxed 144 more starts. DFT relaxed 3 of the proposed structures.", "known_errors": ["Against 9 binding energies of H, O and small molecules on Ru, Rh and Ir, derived from measurements, the mean absolute error was 0.33 eV (29% of the mean size) in rev-vdW-DF2, 0.49 (43%) in r²SCAN+rVV10, 0.33 (29%) in optB88-vdW and 0.29 (25%) in RPBE. In rev-vdW-DF2, all of them were too strong. RPBE's error is mostly that of NH₃ and two alkanes, which it binds too weakly or not at all. In rev-vdW-DF2, 7 differences between them of over 0.2 eV (0.61 on average) were 25% off, and 100% had the right sign. So rev-vdW-DF2 missed our pass mark (0.2 eV and 25%, with differences under 50% off and 85% right in sign). Trends between faces are barely tested. No measured case had a halogen, a precursor or a large ligand, or was on Mo or a compound.", "In all 26 whole reactions that were checked against tabulated enthalpies (of metal halides, carbonyls and RuO₄), all four methods put the way from the gaseous precursor to the film too far uphill, by a mean 1.6 to 1.9 eV a molecule (47% to 57% of the mean size). Their spread doesn't show this error, and how it's shared among the steps is unknown.", "A random 75 early fragments were searched again, about three times as hard and from another seed. In rev-vdW-DF2 that found a state over 0.1 eV lower (3% of a mean formation energy) in 6 of them, by at most 0.8 eV. The larger ones among them had had about 50 to 65 starts on PET-MAD, where later ones have 112."], "first_starts_that_became_something_else_on_PET-MAD": {"AlF2* + F*": 2}, "adsorption_energy_eV": {"reaction": "AlF3(g) → AlF3*", "rev-vdW-DF2": -1.86, "r²SCAN+rVV10": -2.05, "optB88-vdW": -1.92, "RPBE": -1.21, "range": "0.84 eV, 48% of their mean size (0.19 eV without RPBE)", "signs": "agree"}, "formation_energy_eV": {"reaction": "Al(solid) + 3 HF(g) → AlF3* + 1.5 H2(g)", "rev-vdW-DF2": -5.58, "r²SCAN+rVV10": -5.84, "optB88-vdW": -5.99, "RPBE": -4.72, "range": "1.27 eV, 23% of their mean size (0.41 eV without RPBE)", "signs": "agree"}, "desorption": {"about": "Whole, by detailed balance with an ideal gas, assuming that every collision sticks with no barrier, on 15 sites a nm². It may react sooner. The adsorbate's atoms vibrate harmonically on a rigid slab, with imaginary modes and those under 50 cm⁻¹ raised to that, which understates the entropy of what is loosely bound.", "°C": [200, 300, 400], "rev-vdW-DF2_zero_point_change_on_adsorbing_eV": 0.02, "free_energy_of_adsorption_at_10_Pa_eV": {"rev-vdW-DF2": [-0.59, -0.33, -0.08], "r²SCAN+rVV10": [-0.78, -0.53, -0.28], "optB88-vdW": [-0.65, -0.4, -0.15], "RPBE": [0.07, 0.32, 0.57]}, "log10_rate_constant_per_s": {"rev-vdW-DF2": [-2.3, 1.0, 3.3], "r²SCAN+rVV10": [-4.4, -0.7, 1.8], "optB88-vdW": [-3.0, 0.4, 2.8], "RPBE": [4.6, 6.7, 8.1], "range": [9.0, 7.4, 6.3], "range_without_RPBE": [2.1, 1.7, 1.5]}}, "in_rev-vdW-DF2": {"bonded": "Al to 2 Al and 1 Co; F to 1 Al (×2)", "bonds_to_the_slab_Å": {"Al1–Co(s)": [2.35], "Al1–Al(s)": [2.81, 2.81], "F2–Al(s)": [1.93], "F4–Al(s)": [1.93]}, "own_bonds_Å": {"Al1–F2": 1.81, "Al1–F3": 1.66, "Al1–F4": 1.81}, "bader_charge_e": -0.4, "bader_charges_e": {"Al1": 2.35, "F2": -0.94, "F3": -0.87, "F4": -0.94}, "work_function_eV": {"clean": 5.0, "with_it": 5.78}, "d_band_centre_of_the_bonded_atoms_when_clean_eV": -0.72, "largest_move_of_a_slab_atom_Å": 0.19, "wavenumbers_cm-1": "75 88 111 142 191 221 233 282 369 495 514 827", "poses_and_their_eV_above_it_on_the_structures_mesh": [["Al to 2 Al and 1 Co; F to 1 Al (×2)", 0.0], ["Al to 2 Al and 2 Co; F to 1 Co; F to 1 Al", 0.2]], "structure_Å": "Al1 0.00 0.00 2.06; F2 0.25 -1.79 2.10; F3 -0.77 0.53 3.43; F4 1.77 0.38 2.10; Al(s) 2.08 0.30 0.19; Al(s) 0.42 -2.06 0.19; Co(s) -0.40 0.29 -0.24"}, "run_times": ["a search for a fragment's poses with the learned potential PET-MAD (68 atoms): 245 s on 16 vCPUs (Intel Xeon).", "relaxations with a learned potential, and not DFT (68 atoms): 13 s on one shared H100.", "rev-vdW-DF2 relaxation of a slab, 4 runs (64 to 68 atoms): 17 to 114 s each on 16 vCPUs (AMD EPYC, Intel Xeon).", "rev-vdW-DF2 single point on a slab, with a search for lower electronic states, 3 runs (64 to 68 atoms): 11 to 689 s each on 16 vCPUs (AMD EPYC, Intel Xeon).", "r²SCAN+rVV10 single point on a slab, with a search for lower electronic states, 2 runs (64 to 68 atoms): 62 to 82 s each on 16 vCPUs (AMD EPYC).", "optB88-vdW single point on a slab, with a search for lower electronic states, 2 runs (64 to 68 atoms): 23 to 24 s each on 16 vCPUs (AMD EPYC).", "RPBE single point on a slab, with a search for lower electronic states, 2 runs (64 to 68 atoms): 15 to 30 s each on 16 vCPUs (AMD EPYC).", "rev-vdW-DF2 force constants of an adsorbate by finite differences in the DFT code (68 atoms): 304 s on 16 vCPUs (Intel Xeon)."]}